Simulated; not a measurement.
{"material": "a (110) superlattice of perovskite SrTiO₃ and CaZrO₃, with 1 and 1 planes of cations in turn, stress-free", "wanted": "its permittivity, soft modes and gap, as a capacitor's dielectric", "series": ["a (110) superlattice of perovskite SrTiO₃ and another oxide, with 1 and 1 planes of cations in turn, stress-free: that oxide changes", "a (hkl) superlattice of perovskite SrTiO₃ and CaZrO₃, with 1 and 1 planes of cations in turn, stress-free: the layers' plane changes"], "method": "Plane-wave PAW DFT in VASP 6.6.1 (a patched build, r10), at 0 K and without spin, in a neutral periodic cell, Sr₄Ca₄Ti₄Zr₄O₂₄. It has a cutoff of 600 eV, mostly the GW potentials, a correction for Pulay stress, and 8 k-points, moved a quarter of a step off Γ. The learned potential PET-MAD searched for distortions from 34 shaken starts, and PBEsol relaxed its lowest minimum. Each functional relaxed the atoms and the lattice itself, and went on downhill wherever a vibration at Γ was unstable, alone or with a strain, whose stiffness was taken from the learned potential. So only distortions with this cell's period were tried. Force constants are by central differences: along all 117 directions in PBEsol, and along the soft and polar ones (17 in r²SCAN+rVV10 and 18 in the LDA) in the others, with PBEsol's between the rest. Optical permittivities and Born charges are by perturbation theory, which VASP doesn't have for meta-GGAs. So each permittivity that is labelled r²SCAN+rVV10 has that functional's structure and forces, but PBEsol's optical part and Born charges on that structure. For fields of 1 MV/cm, the atoms are relaxed at fixed strain under the field's forces on their zero-field Born charges, with the symmetry that the field leaves. Gaps are on a finer mesh through Γ. A hybrid's is for the r²SCAN+rVV10 structure, as PBEsol's gap there plus the hybrid's change from it on a coarse mesh. The dielectric-dependent hybrid is PBE0 with its share of exact exchange set to 1 over PBEsol's mean optical permittivity there.", "definitions": "Permittivities are relative and at fixed strain, for one domain with classical ions at 0 K, and have no part from moving walls, hopping defects or carriers. a, b and c are the conventional axes of the ideal perovskite structure, as this cell deforms them. Where it shears them, values along a, b and c are along the three perpendicular directions that lie nearest to them. A mean is a third of the trace. A numerical range is for every force constant being 0.1 eV/Å² stiffer or softer, and a permittivity is given as over a value where a direction that carries a dipole is too flat to resolve. The permittivity between two fields is the change in electric displacement over the change in field, each applied to the relaxed cell. An axis's soft mode is the lowest transverse vibration that gives at least a tenth of the ions' permittivity along it, or else the one that gives most. Where several give about a tenth, a slight change in the forces can change which that is. A negative frequency is an imaginary one. A polar distortion is one that allows a polarisation which the ions on their ideal sites wouldn't, and may be only a dopant's off-centring. Shifts are from the nearest ideal sites, less the anions' mean shift. Their polarisation has no part from the electrons, and includes that of the atoms that move around a dopant or vacancy, which isn't ferroelectricity. Space groups hold within 0.012 Å, and coordinations are Hoppe's effective ones. A cell's framework is the bonds of the cations on Ti's sites, up to 1.3 times each one's mean length. The cell counts as its phase while it keeps most of the ideal framework's bonds, gains few others, and keeps roughly its shape, so it may be tilted, distorted, or rebuilt around a dopant.", "known_errors": ["Against measurements, where the first method is judged by marks that were set beforehand. In these checks alone, a cell with any polar distortion counts as having a 1/ε of 0, since none of the measured crystals is ferroelectric.", "1/ε of titanates and KTaO₃ at room temperature, in r²SCAN+rVV10, PBEsol and the LDA: 5 values are off by a mean 46%, 61% and 32%, or with signs −43%, −61% and −12% (mark 20%). That misses. Scored again afterwards, with each polar cell's own permittivity: 5 values are off by a mean 36%, 42% and 32%, or with signs −33%, −41% and −12%.", "1/ε of rutile, titanates and BaZrO₃ under 50 K, in r²SCAN+rVV10, PBEsol and the LDA: 6 values are off by a mean 32%, 49% and 31%, or with signs −27%, −49% and −2.7% (mark 20%). That misses.", "1/ε between undoped oxides or their axes, in r²SCAN+rVV10, PBEsol and the LDA: 20 changes are off by 23%, 24% and 26% of their mean size (mark 50%); the sign is right in 20, 20 and 20 of 20 (mark 80%). That passes. Scored again afterwards, with each polar cell's own permittivity: 20 changes are off by 24%, 26% and 26% of their mean size; the sign is right in 20, 19 and 20 of 20.", "Whether a crystal, alloy or strained film is ferroelectric when cold, in r²SCAN+rVV10, PBEsol and the LDA: it's right in 17, 15 and 17 of 19 (mark 80%). That passes.", "SrTiO₃'s permittivity between ±1 MV/cm at room temperature, from a fit that is probably extrapolated, and which of two directions in rutile a field lowers more, in r²SCAN+rVV10, PBEsol and the LDA: 1 value is off by 39%, 54% and 17%, or with signs 39%, 54% and 17% (mark 30%); the sign is right in 1, 1 and 1 of 1 (mark 100%). That misses.", "Undoped oxides' soft modes at room temperature, in r²SCAN+rVV10, PBEsol and the LDA: 11 values are off by a mean 17%, 27% and 15%, or with signs −14%, −27% and −9% (mark 15%). That misses.", "Undoped oxides' lattice constants at room temperature, in r²SCAN+rVV10, PBEsol and the LDA: 12 values are off by a mean 0.2%, 0.3% and 1.2%, or with signs −0.2%, −0.3% and −1.2% (mark 0.5%). That passes.", "Undoped oxides' optical permittivity, which for the first method is PBEsol's on its structure, in r²SCAN+rVV10, PBEsol and the LDA: 7 values are off by a mean 15%, 16% and 15%, or with signs 15%, 16% and 15% (mark 10%). That misses.", "Undoped oxides' gaps, mostly optical ones, in HSE06, the dielectric-dependent hybrid, r²SCAN+rVV10, PBEsol and the LDA: 18 values are off by a mean 8%, 6%, 29%, 42% and 40%, or with signs −2.6%, 3.0%, −29%, −42% and −40% (mark 10%); 11 changes are off by 38%, 20%, 38%, 48% and 43% of their mean size (mark 50%); the sign is right in 10, 11, 10, 9 and 10 of 11 (mark 80%). That passes.", "No superlattice has a check against measurements.", "Undoped SrTiO₃ is slightly ferroelectric here in r²SCAN+rVV10 and PBEsol, but not in the LDA, so a change that undoes this can raise its permittivity. The real crystal isn't polar even when cold, because of its ions' quantum motion, which is left out here.", "A ferroelectric cell's permittivity is that of one frozen domain. So a dopant or strain that makes it more polar can lower it here, and yet raise it at room temperature, by bringing the Curie point nearer. No such permittivity has a check against measurements.", "A finer k-mesh moved a soft mode's force constant by up to 0.1 eV/Å² in rutile, anatase and SrTiO₃, which is about 3% of a permittivity of 100, and 30% of one of 1,000. Equivalent axes can differ by as much. Four cases were repeated whole on finer meshes, which moved their gaps by under 1%.", "In the first 63 repeats in Quantum ESPRESSO, with other potentials, PBEsol's 1/ε differed by a median 3%. Soft crystals differed more: KTaO₃'s permittivity was about 330 here and 2,500 there, and BaO's 109 and 75.", "The learned potential slightly favours polar forms. Of the first 135 cells that were searched again from another seed, two ended lower, by 1 and 4 meV per formula unit. "], "doubts": ["Some of these results are doubtful; see the notes after them."], "static_permittivity_normal_to_the_layers": {"r²SCAN+rVV10": 48.5, "PBEsol": 54.7}, "static_permittivity_along_a_b_c": {"r²SCAN+rVV10": [45.8, 45.8, 23.4], "PBEsol": [51.6, 51.6, 24.7]}, "mean_static_permittivity": {"r²SCAN+rVV10": 38.3, "PBEsol": 42.6}, "principal_static_permittivities": {"r²SCAN+rVV10": [23.4, 43.0, 48.5], "PBEsol": [24.7, 48.4, 54.7]}, "optical_permittivity_along_a_b_c": {"PBEsol on the r²SCAN+rVV10 structure": [5.11, 5.11, 4.82], "PBEsol": [5.1, 5.1, 4.82]}, "normal to the layers": {"static_permittivity's_numerical_range": {"r²SCAN+rVV10": [46.4, 51.0], "PBEsol": [51.8, 58.4]}, "permittivity_between_fields_of_±1_MV_per_cm": {"r²SCAN+rVV10": 48.4, "PBEsol": 54.2}, "polarisation_gained_in_each_field_uC_per_cm2": {"r²SCAN+rVV10": [4.19, 4.19], "PBEsol": [4.71, 4.71]}, "energy_stored_in_each_field_J_per_cm3": {"r²SCAN+rVV10": [2.09, 2.09], "PBEsol": [2.33, 2.33]}}, "soft_mode_along_a_b_c_per_cm": {"r²SCAN+rVV10": [86, 86, 121], "PBEsol": [81, 81, 121]}, "its_share_of_the_ions'_permittivity": {"r²SCAN+rVV10": [0.13, 0.13, 0.19], "PBEsol": [0.15, 0.15, 0.13]}, "the_cell's_lowest_and_highest_optical_vibration_per_cm": {"PBEsol": [68, 799]}, "gap_eV": {"r²SCAN+rVV10": 3.45, "PBEsol": 3.0, "HSE06": 4.63, "dielectric-dependent hybrid": 4.91}, "dielectric-dependent_hybrid's_share_of_exact_exchange": 0.2, "space_group": {"r²SCAN+rVV10": "Ccc2, with a polar distortion", "PBEsol": "Ccc2, with a polar distortion", "LDA": "Ccc2, with a polar distortion"}, "a_b_c_A": {"r²SCAN+rVV10": [3.931, 3.931, 4.056], "PBEsol": [3.922, 3.922, 4.053]}, "angles_deg": {"r²SCAN+rVV10": [90.0, 90.0, 90.1], "PBEsol": [90.0, 90.0, 90.1]}, "volume_per_formula_unit_A3": {"r²SCAN+rVV10": 62.69, "PBEsol": 62.33}, "mean_polar_shift_of_Ti_along_a_b_c_A": {"r²SCAN+rVV10": [0.0, 0.0, 0.233], "PBEsol": [0.0, 0.0, 0.236]}, "polarisation_of_the_ions'_shifts_by_formal_charges_uC_per_cm2": {"r²SCAN+rVV10": 27.1, "PBEsol": 27.9}, "mean_angle_at_the_anions_that_join_octahedra_deg": {"r²SCAN+rVV10": 153.3, "PBEsol": 152.9}, "what_explains_them_in_r²SCAN+rVV10": {"by_element": {"Sr": {"mean_bond_A": 2.689, "shortest_bond_A": 2.479, "coordination": 9.5, "largest_shift_A": 0.24, "mean_PBEsol_born_charge_along_a_b_c_e": [2.46, 2.46, 2.6]}, "Ca": {"mean_bond_A": 2.423, "shortest_bond_A": 2.323, "coordination": 6.1, "largest_shift_A": 0.59, "mean_PBEsol_born_charge_along_a_b_c_e": [2.49, 2.49, 2.56]}, "Zr": {"mean_bond_A": 2.084, "shortest_bond_A": 2.039, "coordination": 5.9, "largest_shift_A": 0.12, "mean_PBEsol_born_charge_along_a_b_c_e": [6.18, 6.18, 5.79]}, "Ti": {"mean_bond_A": 1.92, "shortest_bond_A": 1.792, "coordination": 4.9, "largest_shift_A": 0.25, "mean_PBEsol_born_charge_along_a_b_c_e": [5.87, 5.87, 4.78]}, "O": {"largest_shift_A": 0.5, "mean_PBEsol_born_charge_along_a_b_c_e": [-2.83, -2.83, -2.62]}}, "framework's_bonds": {"ideal": 48, "lost": 0, "new": 0}, "valence_edge": {"over_the_mean_potential_at_the_oxygen_cores_eV": 121.7, "elements'_shares": {"O": 0.95}}, "conduction_edge": {"over_the_mean_potential_at_the_oxygen_cores_eV": 125.15, "elements'_shares": {"Ti": 0.73, "Zr": 0.19}}}, "changes": {"from": "perovskite SrTiO₃, stress-free", "1000 over the mean static permittivity": {"r²SCAN+rVV10": 24.6, "PBEsol": 20.4, "methods_agree_on_the_sign": "yes"}, "the gap, in eV": {"r²SCAN+rVV10": 1.07, "PBEsol": 0.88, "HSE06": 1.14, "dielectric-dependent hybrid": 1.49, "methods_agree_on_the_sign": "yes"}}, "r²SCAN+rVV10_structure": {"cell_A": [[7.862, -0.007, 0.0], [-0.007, 7.862, 0.0], [0.0, 0.0, 8.113]], "fractional_positions": {"Sr": "0.0000 0.0000 0.9810; 0.0000 0.0000 0.4810; 0.5000 0.5000 0.0204; 0.5000 0.5000 0.5204", "Ca": "0.0000 0.5000 0.9988; 0.0000 0.5000 0.5636; 0.5000 0.0000 0.0636; 0.5000 0.0000 0.4988", "Zr": "0.2435 0.2555 0.2527; 0.2555 0.2435 0.7527; 0.7565 0.7445 0.2527; 0.7445 0.7565 0.7527", "Ti": "0.2444 0.7408 0.2697; 0.2592 0.7556 0.7697; 0.7556 0.2592 0.2697; 0.7408 0.2444 0.7697", "O": "0.2912 0.2047 0.9988; 0.9894 0.2109 0.2080; 0.2871 0.9919 0.2909; 0.2047 0.2912 0.4988; 0.9919 0.2871 0.7909; 0.2109 0.9894 0.7080; 0.2959 0.7933 0.9846; 0.0106 0.7891 0.2080; 0.2212 0.5091 0.1884; 0.2067 0.7041 0.4846; 0.0081 0.7129 0.7909; 0.2854 0.5076 0.7751; 0.7041 0.2067 0.9846; 0.5076 0.2854 0.2751; 0.7129 0.0081 0.2909; 0.7933 0.2959 0.4846; 0.5091 0.2212 0.6884; 0.7891 0.0106 0.7080; 0.7088 0.7953 0.9988; 0.4924 0.7146 0.2751; 0.7788 0.4909 0.1884; 0.7953 0.7088 0.4988; 0.4909 0.7788 0.6884; 0.7146 0.4924 0.7751"}}, "notes_on_the_results": {"doubts": ["In r²SCAN+rVV10, PBEsol and the LDA the cell is polar, so its permittivity may be a frozen ferroelectric's, and far from that at room temperature."]}, "run_times": ["a search with the learned potential PET-MAD, 3 runs (20 to 40 atoms): 64 to 260 s each on 16 vCPUs (AMD EPYC).", "PBEsol relaxation in VASP, 2 runs (40 atoms): 275 to 336 s each on 32 vCPUs (AMD EPYC).", "PBEsol forces on displaced atoms in VASP, 4 runs (40 atoms): 1,127 to 2,111 s each on 32 vCPUs (AMD EPYC, Intel Xeon).", "r²SCAN+rVV10 relaxation in VASP (40 atoms): 1,575 s on 32 vCPUs (AMD EPYC).", "PBEsol permittivity and Born charges by perturbation theory in VASP, 2 runs (40 atoms): 1,563 to 1,958 s each on 32 vCPUs (AMD EPYC).", "r²SCAN+rVV10 forces on displaced atoms in VASP, 4 runs (40 atoms): 812 to 1,208 s each on 32 vCPUs (AMD EPYC, Intel Xeon).", "r²SCAN+rVV10 relaxation under constant forces in VASP (40 atoms): 709 s on 32 vCPUs (Intel Xeon).", "r²SCAN+rVV10 levels on a fine mesh in VASP (40 atoms): 669 s on 32 vCPUs (Intel Xeon).", "PBEsol relaxation under constant forces in VASP (40 atoms): 526 s on 32 vCPUs (Intel Xeon).", "PBEsol levels on a fine mesh in VASP, 2 runs (40 atoms): 617 to 716 s each on 32 vCPUs (AMD EPYC, Intel Xeon).", "LDA relaxation in VASP (40 atoms): 458 s on 32 vCPUs (Intel Xeon).", "LDA forces on displaced atoms in VASP, 2 runs (40 atoms): 386 to 948 s each on 32 vCPUs (Intel Xeon).", "LDA permittivity and Born charges by perturbation theory in VASP (40 atoms): 2,018 s on 32 vCPUs (Intel Xeon).", "LDA relaxation under constant forces in VASP (40 atoms): 299 s on 32 vCPUs (Intel Xeon).", "LDA levels on a fine mesh in VASP (40 atoms): 592 s on 32 vCPUs (Intel Xeon).", "HSE06 single point in VASP, 3 runs (20 to 40 atoms): 371 to 966 s each on 32 vCPUs (AMD EPYC, Intel Xeon).", "dielectric-dependent hybrid single point in VASP (40 atoms): 814 s on 32 vCPUs (AMD EPYC).", "PBEsol relaxation in VASP, 4 runs (20 atoms): 86 to 316 s each on 16 vCPUs (AMD EPYC, Intel Xeon).", "PBEsol forces on displaced atoms in VASP, 4 runs (20 atoms): 560 to 1,289 s each on 16 vCPUs (AMD EPYC).", "r²SCAN+rVV10 relaxation in VASP, 3 runs (20 atoms): 293 to 1,237 s each on 16 vCPUs (AMD EPYC).", "PBEsol permittivity and Born charges by perturbation theory in VASP, 2 runs (20 atoms): 764 to 1,308 s each on 16 vCPUs (AMD EPYC).", "r²SCAN+rVV10 forces on displaced atoms in VASP, 5 runs (20 atoms): 593 to 871 s each on 16 vCPUs (AMD EPYC).", "LDA relaxation in VASP, 2 runs (20 atoms): 154 to 856 s each on 16 vCPUs (AMD EPYC).", "LDA forces on displaced atoms in VASP, 3 runs (20 atoms): 135 to 442 s each on 16 vCPUs (AMD EPYC).", "PBEsol levels on a fine mesh in VASP, 2 runs (20 atoms): 126 to 176 s each on 16 vCPUs (AMD EPYC)."]}